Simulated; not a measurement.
{"formula": "La2Pd4AuP3", "space_group": "P-4m2", "property": "orbital make-up of the electronic states", "method": {"name": "r²SCAN, with Löwdin's projections of the states", "program": "our DFT code", "known_error": "In our tests on 61 crystals, our DFT code and VASP agreed within 0.05 eV on a centre and 1 point on a share nine times in ten, but another choice of orbitals often changes a share by 10 to 60% of itself, and typically moves a centre by 0.1 eV, or by 0.3 for an early metal's d and 0.7 for a metal's p."}, "notes": ["Our DFT code projects the states on free atoms' orbitals, made orthogonal by Löwdin's method, and our own script averages over energy, so counts and shares are approximate.", "A shell's centre is the mean energy of the middle 80% of its filled states, over all its element's atoms, and its marks are the means around their 10% and 90% points. Its count includes its share of the bonds, so a formally empty shell has one too.", "Energies are from the Fermi level, and states are counted down to −12 eV, or −17 for La 5d and P 3p. A shell may have gaps between its marks, so its centre is a mean and needn't be a level. Weight in a distant band can pull a mark far out, and the centre too.", "Densities of states are of both spins, and are converged to about 5%, except beside narrow peaks and in dips. Those at the Fermi level are averaged over about 0.1 eV, so beside a steep edge they take in its tail.", "The rest of the states lies in shells that aren't named, such as most elements' outer s, or in no orbital, as between the atoms. Most metals' empty p shells aren't projected on, so their neighbours' counts and shares take in part of that weight.", "The d shell of La is wide enough to take in part of the neighbours' states, so its weight in the filled states and at the Fermi level can be too high.", "The f shell of La is empty in the free atom, so its count is mixed in from other states, and its weight in the filled states and at the Fermi level depends much on the projection.", "These states are calculated without spin–orbit coupling, which would split Au 5d."], "values": {"filled_shells": {"La 5d": {"electrons_per_atom": 2.1, "centre_eV": -2.88, "lower_mark_eV": null, "upper_mark_eV": -0.4}, "La 4f": {"electrons_per_atom": 0.2, "centre_eV": -2.15, "lower_mark_eV": -5.4, "upper_mark_eV": -0.2}, "Pd 4d": {"electrons_per_atom": 9.2, "centre_eV": -3.52, "lower_mark_eV": -5.5, "upper_mark_eV": -1.5}, "Au 5d": {"electrons_per_atom": 9.7, "centre_eV": -4.69, "lower_mark_eV": -5.9, "upper_mark_eV": -2.3}, "P 3p": {"electrons_per_atom": 3.7, "centre_eV": -3.84, "lower_mark_eV": -6.0, "upper_mark_eV": -0.6}}, "states_at_the_fermi_level_per_eV_per_atom": 0.49, "mean_states_per_eV_per_atom_in_ranges_from_the_fermi_level": {"−1.5 to 0 eV": 0.58, "−0.3 to 0 eV": 0.59, "0 to 0.3 eV": 0.41, "0 to 1.5 eV": 0.37}, "shares_at_the_fermi_level_percent": {"P 3p": 31, "Pd 4d": 31, "La 5d": 20, "La 4f": 4, "Au 5d": 2, "the rest": 12}, "states_at_the_fermi_level_per_eV_per_atom_of_its_element": {"La 5d": 0.48, "La 4f": 0.11, "Pd 4d": 0.37, "Au 5d": 0.096, "P 3p": 0.51}}, "structure": {"cell": {"a": 4.275, "c": 10.227}, "sites": [["La", "2g", 0, 0.5, 0.2457], ["Pd", "1a", 0, 0, 0], ["Pd", "1b", 0.5, 0.5, 0], ["Pd", "2g", 0, 0.5, 0.6477], ["Au", "1c", 0.5, 0.5, 0.5], ["P", "1d", 0, 0, 0.5], ["P", "2g", 0, 0.5, 0.8745]], "relaxed_in": "r²SCAN", "starting_structure": "a calculated one from the Alexandria database"}, "ground_state": {"method": "r²SCAN", "program": "our DFT code", "energy_above_hull_meV_per_atom": 133, "magnetic_order": "none"}, "notes_on_the_results": {"notes": ["Part of La 5d lies far down, among the s bands, which pull its lower mark down to −7.9 eV, so that isn't given as a value.", "Within 1.5 eV of the Fermi level the density of states, per eV and atom and averaged over about 0.1 eV, is highest (0.72) at −0.75 eV. Within 1.5 eV of the Fermi level it is lowest (0.30) at +1.45 eV."]}, "run_times": {"this_property": ["Our DFT code, r²SCAN single point with density of states (10 atoms, 256 k-points, 1,575-point k-mesh for the density of states): 40 s on 16 vCPUs (Intel Xeon)."]}}